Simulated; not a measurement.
{"title": "The resistivity that dilute Ni adds to Ag", "method": "Plane-wave PAW DFT in our DFT code, at 570 eV with a Fermi–Dirac smearing of 0.1 eV. In a small cell of 64 sites, r²SCAN relaxed each defect from one or more shaken starts with no symmetry, and the lowest end was searched for lower electronic and magnetic states in each functional but LAK, which is run without spin, and only where r²SCAN finds no moment. A moment that gains under 0.01 eV is dropped. That form, and up to two within 0.2 eV of it, were then relaxed with their symmetry held in a large cell of 216 sites at the crystal's own lattice, which chose between them. The resistivity is that of a lone defect in the infinite metal, to all orders in the large cell's self-consistent potential (on 4×4×4 k-points), and is averaged over its equivalent sites and orientations. One at.% is one defect for each 100 of the crystal's atoms. PBEsol, RPBE and LAK take the same structure, scaled to their own volume of the crystal. It's the cold, dilute limit, with no phonons, clusters or Kondo effect, and with no spin–orbit coupling unless that is named.", "our tests": "In our r²SCAN tests on about ten symmetric defects in six good metals, a denser mesh or a smearing of 0.04 eV changed the resistivity by at most 2%, and a cell of half the size by at most 4% (or 5% for one very weak scatterer). On 28 impurities' places, about twice as many fresh starts of the same kinds found nothing lower by more than about 0.01 eV, but other kinds of start often did. The functionals' spread is no bound on the error. Where H, B, C, N, O, F, P, S, Cl or Ar stands for a host atom, it was also searched from farther off that site. That found a lower form or pair at about one site in five, as their records say. Other guests had that search only in a few roomy hosts. About 600 of the searched sites also had a wider search in VASP, which led to a still lower form or pair at about 4% of them, so some of the rest probably have one too.", "lab check": "This method passed its lab check on elemental metals. The main method differed from the measured residual resistivities of 67 solutes and vacancies, in 12 elemental metals, by 30% on average, where our limit for passing is 35%. The 6 vacancies were off by a factor of 1.6 on average (5 too high), and the 12 solutes in cobalt by a factor of 1.6 on average (11 too low). The worst was a magnetic solute, too low by a factor of 4.9 in r²SCAN, but within a quarter in three other functionals. The main method differed from 6 less certain values, among them Ru's only two, by a factor of 2.3 on average. We found no measurement for Rh, Ir or a compound.", "host": {"formula": "Ag", "structure": "fcc", "space group": "Fm-3m (225)", "a, b and c in r²SCAN, Å": [4.105, 4.105, 4.105]}, "defects": [{"defect": "Ni on the Ag site", "the added resistivity in the dilute limit, in µΩ·cm per at.%, as a mean over directions": {"r²SCAN": 0.644, "PBEsol": 0.625, "RPBE": 0.641, "LAK": 0.639}, "the methods' range, as % of their mean": 3, "that resistivity from the small cell, in r²SCAN": {"relaxed": 0.554, "with the host's atoms left on their sites": 0.601}, "the relaxed defect, in r²SCAN": {"nearest atoms' distances from it, Å (and those of their sites in the perfect crystal)": ["12 Ag at 2.84 (2.90)"], "largest move of a host atom, Å": 0.06, "swelling of the crystal at a fixed number of sites, Å³, from the stress": -7.4, "Bader charge, e": 0.06}, "search": {"starts": 1}}], "series": ["The resistivity of Ni in place of an atom in conductors for wiring", "The resistivity of foreign atoms on the Ag site of Ag"], "structures, in r²SCAN": {"crystal": {"primitive vectors, Å": [[0.0, 2.0523, 2.0523], [2.0523, 0.0, 2.0523], [2.0523, 2.0523, 0.0]], "atoms, Å": ["Ag 0 0 0"], "supercell, in primitive vectors": [[6, 0, 0], [0, 6, 0], [0, 0, 6]]}, "Ni on the Ag site": {"place in the crystal, Å": [0.0, 0.0, 0.0], "nearest atoms, from there": ["Ni 0 0 0", "Ag 2.009 2.009 0", "Ag -2.009 -2.009 0", "Ag 2.009 0 2.009", "Ag 0 -2.009 2.009", "Ag -2.009 0 -2.009", "Ag 0 2.009 -2.009", "Ag 0 2.009 2.009", "Ag -2.009 0 2.009", "Ag -2.009 2.009 0", "Ag 0 -2.009 -2.009", "Ag 2.009 0 -2.009", "Ag 2.009 -2.009 0", "Ag 0 0 4.109", "Ag 0 4.109 0", "Ag -4.109 0 0", "Ag 4.109 0 0", "Ag 0 -4.109 0", "Ag 0 0 -4.109"]}}, "run_times": ["r²SCAN relaxation of the perfect crystal in our DFT code (1 atoms): 7 s on 8 vCPUs (AMD EPYC).", "r²SCAN relaxations from several starts, without symmetry, in our DFT code (64 atoms): 770 s on 16 vCPUs (AMD EPYC).", "r²SCAN search for lower electronic states in our DFT code (64 atoms): 1,876 s on 16 vCPUs (Intel Xeon).", "PBEsol stresses of the perfect crystal, for its volume, in our DFT code (1 atoms): 8 s on 8 vCPUs (AMD EPYC).", "PBEsol search for lower electronic states in our DFT code (64 atoms): 121 s on 16 vCPUs (AMD EPYC 9R45).", "RPBE stresses of the perfect crystal, for its volume, in our DFT code (1 atoms): 8 s on 8 vCPUs (AMD EPYC).", "RPBE search for lower electronic states in our DFT code (64 atoms): 308 s on 16 vCPUs (AMD EPYC 9R45).", "r²SCAN relaxation in our DFT code (216 atoms): 258 s on 16 vCPUs (Intel Xeon Platinum 8488C).", "r²SCAN residual resistivity in our DFT code, in which at least one calculation stopped for want of memory: 728 s on 16 vCPUs (Intel Xeon 6975P-C).", "r²SCAN residual resistivity in our DFT code (216 atoms): 30 s on one H100.", "PBEsol residual resistivity in our DFT code, in which at least one calculation stopped for want of memory: 786 s on 16 vCPUs (AMD EPYC 9755).", "PBEsol residual resistivity in our DFT code (216 atoms): 32 s on one H100.", "RPBE residual resistivity in our DFT code, in which at least one calculation stopped for want of memory: 526 s on 16 vCPUs (AMD EPYC 9755).", "RPBE residual resistivity in our DFT code (216 atoms): 38 s on one H100.", "LAK stresses of the perfect crystal, for its volume, in our DFT code (1 atoms): 7 s on 8 vCPUs (AMD EPYC).", "LAK residual resistivity in our DFT code, in which at least one calculation stopped for want of memory: 645 s on 16 vCPUs (AMD EPYC 9755).", "LAK residual resistivity in our DFT code (216 atoms): 33 s on one H100.", "r²SCAN residual resistivity in our DFT code, 2 runs (64 atoms): 39 to 120 s each on 16 vCPUs (AMD EPYC, Intel Xeon).", "r²SCAN single point on the perfect supercell in our DFT code, 2 runs (64 to 216 atoms): 25 to 53 s each on 16 vCPUs (AMD EPYC, Intel Xeon).", "PBEsol single point on the perfect supercell in our DFT code (216 atoms): 50 s on 16 vCPUs (AMD EPYC).", "RPBE single point on the perfect supercell in our DFT code (216 atoms): 50 s on 16 vCPUs (AMD EPYC).", "r²SCAN stresses of the perfect crystal, for its volume, in our DFT code (1 atoms): 6 s on 8 vCPUs (AMD EPYC)."]}